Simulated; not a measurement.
{"formula": "BiOCl", "space_group": "P4/nmm", "property": "the optical frequencies, with the atoms that move in each", "method": {"name": "lattice dynamics at Γ, starting from the crystal as relaxed in PBEsol", "program": "our DFT code", "run_in": "PBEsol", "as_run": ["Our DFT code calculated the vibrations at Γ by perturbation theory in PBEsol, for the relaxed crystal."], "in_general": "The harmonic frequencies at the zone centre of the primitive cell are calculated in the ground state's own method and magnetic order, for a metal or an insulator. They leave out the longitudinal shift, anharmonicity and the rest of the zone, so they can't show that a crystal is stable. Against 15 or more crystals' measurements, r²SCAN's and HSE06's highest frequency was typically 2 or 3% off, more if soft. Our DFT code gives the force constants, or VASP the forces on displaced atoms, from which our own scripts take them. The scripts impose the crystal's symmetry and the acoustic sum rule, and find the modes."}, "notes": ["Our DFT code calculated the vibrations at Γ by perturbation theory in PBEsol, for the relaxed crystal."], "values": {"lowest_optical_vibration_at_Γ_in_cm⁻¹": 70, "highest_vibration_at_Γ_without_the_longitudinal_shift_in_cm⁻¹": 471}, "structure": {"origin_choice": 2, "cell": {"a": 3.879, "c": 7.371}, "sites": [["Bi", "2c", 0.25, 0.25, 0.1712], ["O", "2a", 0.75, 0.25, 0], ["Cl", "2c", 0.25, 0.25, 0.6497]], "relaxed_in": "PBEsol", "starting_structure": "a measured one from the Crystallography Open Database"}, "notes_on_the_results": {"notes": ["Optical vibrations at Γ in cm⁻¹, each with the element that has the largest share of its kinetic energy: 70 (×2, 100% Bi), 90 (×2, 81% Cl), 129 (84% Cl), 142 (72% Bi), 142 (×2, 100% Cl), 192 (72% Cl), 292 (×2, 91% O), 393 (100% O), 443 (×2, 100% O), 471 (94% O). In a polar crystal these are the transverse frequencies.", "Each element's frequency in cm⁻¹, if one of its atoms moved in every primitive cell, all in step, with the other atoms held, as a root mean square over sites and directions: Bi 95, O 389 and Cl 138. That leaves out the forces between an atom and its own copies, the nearest 3.9 Å away, so an atom that moved alone could be far faster. The root mean square of all the frequencies at Γ, with the three acoustic ones as zero, is 245 cm⁻¹."]}, "run_times": {"this_calculation": ["Our DFT code, PBEsol DFPT Γ-point phonons with their ground state (6 atoms, 128 k-points): 18 s on 4 vCPUs (AMD EPYC)."]}}